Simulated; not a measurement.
{"formula": "CaAgScS3", "space_group": "P2_1/m", "property": "elastic stiffness", "method": {"name": "r²SCAN, from the stresses under strains of about 1% with the atoms relaxed, at 0 K", "program": "dft", "known_error": "In our tests of r²SCAN on semiconductors and insulators without moments, the bulk modulus was typically 6% from the measured one (167 crystals), and the shear modulus 4%, mostly too high (57)."}, "notes": ["The constants are the independent ones, in Voigt's notation, with x along a and y in the plane of a and b.", "The first three moduli are a polycrystal's, as Hill's means of Reuss's and Voigt's bounds, and they give the sound speeds and the Debye temperature. The hydrostatic bulk modulus is a single crystal's, in the limit of zero pressure. The minimum conductivity is Cahill's estimate of what vibrations alone would carry in the same solid fully disordered, at high temperature, and isn't the crystal's.", "An elastically stable crystal can still have unstable vibrations.", "The remaining notes are on the crystal's structure and ground state.", "r²SCAN puts Cu's and Ag's filled d levels too high, so such a compound's gap is typically 0.6 to 1.1 eV too narrow, and can close."], "structure": {"cell": {"a": 7.275, "b": 3.821, "c": 9.247, "beta": 106.5}, "sites": [["Ag", "2e", 0.112, 0.25, 0.0909], ["Ca", "2e", 0.26, 0.25, 0.7899], ["Sc", "2e", 0.6886, 0.25, 0.6536], ["S", "2e", 0.0659, 0.25, 0.3445], ["S", "2e", 0.567, 0.25, 0.3654], ["S", "2e", 0.6905, 0.25, 0.9583]], "relaxed_in": "r²SCAN", "starting_structure": "a calculated one from the Open Quantum Materials Database"}, "values": {"bulk_modulus_GPa": 61.0, "shear_modulus_GPa": 29.6, "young_modulus_GPa": 76.4, "poisson_ratio": 0.29, "elastically_stable": true, "elastic_constants_GPa": {"C11": 96.8, "C12": 31.5, "C13": 47.7, "C22": 134, "C23": 45.6, "C33": 80.9, "C44": 36.2, "C55": 27.0, "C66": 33.7, "C15": -1.9, "C25": 5.6, "C35": 13.1, "C46": 0.8}, "density_g_per_cm3": 3.9, "hydrostatic_bulk_modulus_GPa": 59.6, "bulk_modulus_bounds_GPa": [59.6, 62.4], "shear_modulus_bounds_GPa": [27.3, 31.8], "universal_anisotropy_index": 0.88, "bulk_over_shear_modulus": 2.06, "young_moduli_along_x_y_z_GPa": [64.8, 108, 44.2], "linear_compressibilities_along_x_y_z_per_TPa": [5.13, 3.74, 7.92], "longitudinal_sound_speed_km_per_s": 5.08, "transverse_sound_speed_km_per_s": 2.75, "mean_sound_speed_km_per_s": 3.07, "debye_temperature_K": 334, "minimum_lattice_thermal_conductivity_W_per_m_K": 0.79}, "ground_state": {"method": "r²SCAN", "program": "dft", "energy_above_hull_meV_per_atom": 80, "magnetic_order": "none"}, "run_times": {"this_property": ["r²SCAN relaxation in a fixed cell for the elastic constants, 9 runs (12 atoms, 210 k-points): from 9 s (3 steps) to 41 s (6 steps) on 16 vCPUs (AMD EPYC), summing to 3.8 min.", "r²SCAN single point for the elastic constants (12 atoms, 210 k-points): 9 s on 16 vCPUs (AMD EPYC).", "Together these used 63 vCPU-minutes."]}}